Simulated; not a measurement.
{"formula": "KH2PO2", "space_group": "C2/c", "property": "effective masses", "method": {"name": "r²SCAN without spin–orbit coupling or phonons, as the bare bands' conductivity masses, averaged over each edge's carriers at 300 K", "program": "The DFT code and BoltzTraP2 26.3.1", "known_error": "We have no test on bands as narrow as its holes', whose masses depend strongly on the functional, and whose real carriers often hop as small polarons, while in our tests the electrons' masses of 12 semiconductors were 8% off HSE06's."}, "notes": ["A carrier's mass is the harmonic mean over directions.", "The distance to the next band is the least at one k-point, among the states within 0.1 eV of the edge.", "Values are capped at 50 mₑ. A heavier mass is only rough, and the interpolation's noise can make it far too light.", "Coordinates of k are in the reciprocal axes of the conventional cell.", "The remaining notes are on the crystal's structure and ground state.", "The gap in r²SCAN is typically 20 to 30% too narrow, by our tests."], "structure": {"cell": {"a": 7.325, "b": 7.235, "c": 7.164, "beta": 117.08}, "sites": [["K", "4e", 0, 0.1428, 0.25], ["H", "8f", 0.1331, 0.4457, 0.9064], ["P", "4e", 0, 0.6781, 0.25], ["O", "8f", 0.1216, 0.2143, 0.6643]], "relaxed_in": "r²SCAN", "starting_structure": "a measured one from the Crystallography Open Database"}, "values": {"electron_mass_mₑ": 1.2, "electron_masses_by_direction_mₑ": {"at 10° from [101]": 0.58, "at 9° from [10−1]": 1.5, "along b": 5.7}, "electron_density_of_states_mass_mₑ": 1.8, "effective_density_of_conduction_states_at_300_K_per_cm3": 5.8e+19, "conduction_bottom_at": "zone-boundary point k = (0, 1, 0)", "distance_to_the_next_conduction_band_eV": 0.63, "hole_mass_mₑ": 4.8, "hole_masses_by_direction_mₑ": {"at 12° from [101]": 2.0, "at 10° from [10−1]": 8.3, "along b": "over 50"}, "hole_density_of_states_mass_mₑ": 8.0, "effective_density_of_valence_states_at_300_K_per_cm3": 5.7e+20, "valence_top_at": "zone-boundary point k = (0, 1, 0)", "distance_to_the_next_valence_band_eV": 0.25}, "ground_state": {"method": "r²SCAN", "program": "dft", "energy_above_hull_meV_per_atom": 35, "magnetic_order": "none"}, "notes_on_the_results": {"notes": ["Holes, whose edge lies at the zone-boundary point k = (0, 1, 0): 2.04 mₑ at 12° from [101], 8.26 at 10° from [10−1] and 60 along b, with a harmonic mean of 4.78. Their density-of-states mass, with all bands and valleys, is 8.05 mₑ. At the edge's own wavevector, the next band lies 0.40 eV lower. Among the states within 0.1 eV of the edge, that vertical distance falls to about 0.25 eV."]}, "run_times": {"this_property": ["r²SCAN single point with band energies, 5 runs (12 atoms, 75 k-points): from 6 s (bands at 106 k-points) to 9 s (bands at 320 k-points) on 16 vCPUs (AMD EPYC), summing to 39 s.", "BoltzTraP2, band interpolation and Boltzmann transport (12 atoms, 3 bands, 621 irreducible k-points): 10 s on 4 vCPUs (AMD EPYC).", "Together these used 11 vCPU-minutes."]}}